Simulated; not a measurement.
{"formula": "Ti6FeNi5", "space_group": "P2/m", "property": "magnetocrystalline anisotropy and orbital moments", "method": {"name": "r²SCAN with spin–orbit coupling, in the projected form, by second variation, summed by tetrahedra", "program": "dft", "known_error": "On 20 ferromagnetic metals in our tests, given their measured structures and orders, it had the measured easy direction for 16 and the anisotropy constant within a factor of two for 10, but another order can reverse its sign. r²SCAN has no unique form for spins that can tilt. On 60 random magnets with small cells, in the DFT code but with smearing, older PAW data and coarser k-meshes, the spin–orbit part in its multicollinear form, which we trust less, differed from the projected form's by a median of 21%, and had the other sign for 6. In the projected form, second variation came within 10% of self-consistent runs for 56 of the 58 of those that had both."}, "notes": ["The anisotropy is for 0 K, and includes the dipolar energy. We haven't tested the orbital moments against measurements.", "An element's sites are numbered as they come in the structure.", "The remaining notes are on the crystal's structure and ground state.", "r²SCAN puts the magnetic metals Cr, Fe and Co too low in energy beside many of their compounds, so one that has been made can seem unstable, most of all where that element is among its competing phases.", "r²SCAN can give a metal moments that are too large, or that the real one lacks, and can choose the wrong order."], "caution": "The crystal's structure or ground state is in some doubt; see the notes after the results.", "values": {"anisotropy_constant_MJ_per_m3": 0.04, "anisotropy_energy_meV_per_magnetic_atom": 0.04, "easy_axis": "b", "hard_axis": "[1 0 0.80]", "direction_is_clear_of_the_k_point_error": true, "spin_magnetisation_T": 0.12, "orbital_moments_μB": {"spins along b": {"Ti1": -0.003, "Ti2": -0.005, "Fe": 0.025, "Ni1": 0.018, "Ni3": 0.003}, "spins along [1 0 −0.47]": {"Ti1": -0.004, "Ti2": -0.005, "Fe": 0.023, "Ni1": 0.014, "Ni3": 0.005}}}, "structure": {"cell": {"a": 4.36, "b": 5.838, "c": 6.591, "beta": 107.38}, "sites": [["Ti", "2i", 0, 0.2482, 0], ["Ti", "4o", 0.3593, 0.2484, 0.662], ["Fe", "1d", 0.5, 0, 0], ["Ni", "1e", 0.5, 0.5, 0], ["Ni", "2m", 0.1026, 0, 0.3236], ["Ni", "2n", 0.0994, 0.5, 0.3205]], "relaxed_in": "r²SCAN", "starting_structure": "a calculated one from the Alexandria database"}, "ground_state": {"method": "r²SCAN", "program": "dft", "energy_above_hull_meV_per_atom": 50, "magnetic_order": "ferrimagnetic", "kind_of_order_is_decided_in_this_method": false}, "notes_on_the_results": {"notes": ["Spin–orbit coupling is added to the collinear state by second variation. In r²SCAN the spin moments within atomic spheres are Ti1 0.28, Ti2 0.38, Fe −1.58, Ni1 0.29, Ni2 0.06 μB. The magnetic atoms are taken to be those of Fe.", "The easiest direction is b. Spins along [1 0 −0.47] cost 0.040 meV per magnetic atom more, and along [1 0 0.80], the hardest, 0.064. The barrier between the first two is K = 0.040 MJ/m³, to within about 0.007 from the k-points and how they are summed.", "In meV per magnetic atom, the energy along [1 0 −0.47] less that along b is made of +0.048 from spin–orbit coupling in second variation with smearing, −0.004 from removing the smearing and −0.005 from the dipolar fields between the atoms (without a sample's shape). Half the change in each element's spin–orbit energy is Ti −0.001, Fe +0.011, Ni +0.038. That splits what two elements cause together equally between them, and would add up to the first part if second order were exact.", "Orbital moments are means over a site's atoms, projected on orthogonalised (Löwdin) atomic orbitals, in second variation, and positive where parallel to the atom's spin.", "The anisotropy field 2|K|/M would be 0.81 T and the hardness 1.81, but no field, magnetic hardness or energy product is given as a value where μ₀M is under 0.2 T.", "The dipolar part is summed over the spin density of the run without spin–orbit coupling. It leaves out each atom's field on itself, taking an atom to be all the points that lie nearest to it.", "In its projected form, r²SCAN sees the spin density only along the direction that is being tested, so a tilt of the spins away from that direction has no exchange field.", "The finest k-mesh has 2,304 points. The directions' energies are summed on it by tetrahedra, which have no smearing but converge more slowly with the k-mesh. The density, the spin and orbital moments and the elements' shares have a Gaussian smearing of 0.1 eV. The PAW data and the cutoff, of 561 eV, are the defaults of the DFT code.", "The remaining notes are on the crystal's structure and ground state.", "The magnetic order is undecided, since the lowest states are too close to rank with confidence."]}, "run_times": {"this_property": ["r²SCAN single point (12 atoms, 288 k-points, spin-polarised): 57 s on 8 vCPUs (Intel Xeon).", "NumPy and SciPy, dipolar sum over the spin density: 5 s on 8 vCPUs (Intel Xeon).", "r²SCAN single point with force-theorem magnetic anisotropy, continued from the converged state (12 atoms, 288 k-points, 2,304-point k-mesh for the non-self-consistent bands, spin-polarised): 6.9 min on 8 vCPUs (Intel Xeon).", "Together these used 64 vCPU-minutes."]}}